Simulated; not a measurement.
{"material": "amorphous Si₀.₈B₀.₂O₁.₉ on Si", "family": "amorphous insulators on silicon, germanium and other cubic channels", "design": {"channel": "Si", "host": "Si", "guest": "B", "share": 0.2, "nitrogen": 0}, "what": "one periodic stack of amorphous Si₀.₈B₀.₂O₁.₉ and Si(001), with two interfaces", "formula": "B8O92Si120", "method": "A stack is periodic, with two abrupt interfaces on Si(001), and has no native oxide, interlayer, hydrogen or fixed charge. The insulator has just enough extra anions to take the electrons of the faces' cut bonds. The insulator was melted and quenched between the faces by the learned potential PET-MAD, with every mass set to 25 u, under restraints that keep the channel whole, its back bonds free of anions, the anions apart and the film unpolarised. Then r²SCAN relaxed it for up to about eight steps at one k-point, with the channel's inner planes held, and lined up the two sides by the potentials at their atoms. The insulator's edges are medians over 6 cells of the glass alone, which PET-MAD quenched and r²SCAN relaxed. They are from PBE0 with 1/ε∞ of exact exchange, in one snapshot of PET-MAD's zero-point and 300 K vibrations. The channel's edges are HSE06's at r²SCAN's lattice, with the valence edge raised as spin–orbit coupling raises r²SCAN's. The code is our DFT code, but for the channel's lattice and spin–orbit shift and the glass's ε∞, which are VASP's.", "check_against_measurements": {"summary": "This method failed its check, against internal photoemission from one group on 12 channels and photoemission from seven groups on silicon. Between channels, a change in the insulator's conduction edge over the channel's valence edge was 0.68 eV off (root mean square), where 0.5 was allowed and predicting no change gives 0.70. A change of insulator was 0.69 eV off for electrons, against 0.64, and 0.87 for holes, against 0.92. Without silica, both were about twice as far off as predicting no change. Against internal photoemission, the conduction edges of insulators other than silica lay 0.5 eV too low on silicon, on average, and 0.5 eV too high on germanium. Barriers for holes were 0.7 eV too high on average, and Al₂O₃'s and HfO₂'s on silicon 0.9 to 2.3 eV too high. Nine of the alloy channels weren't compared, SiGe among them. The channel's gap, which the barrier for electrons subtracts, is unchecked, as are the density, the permittivity and the bonds.", "properties": {}}, "caveats": ["The potential feels no long-range field, and it sets where the ions near the interface end up, and so the interface's dipole. Melting eight pairs again in r²SCAN moved their mean barriers by up to 0.7 eV, and the standard errors leave that out.", "A stack has a gap if r²SCAN gives it over 0.3 eV at its one k-point. The others are averaged in, and the mean is unsound if they are the majority.", "By our own rule, a cell is partly crystallised if its cations' strongest Bragg peak is over half a perfect crystal's. Glassy ones have 0.15 to 0.4 of it, and some lie between.", "The hybrid's gaps of these glasses can miss those of real films by about 2 eV either way. Silica's is 9.9 eV against a measured 8.9 (Afanas'ev and Stesmans, 2000)."], "against_photoemission": "This very pair wasn't compared. In the check's SiO₂ on Si, the insulator's conduction edge over the channel's valence edge is 0.11 eV below the median of 3 series of measurements (whose values span 0.2 eV), and the barrier for holes is 1.13 eV above the median of 5 series of measurements (whose values span 0.5 eV). This design may miss by another amount.", "this_stack": {"electron_barrier_ev": 3.331, "hole_barrier_ev": 5.67, "r2scan_gap_at_one_k_point_ev": 1.145}, "mean_of_all_stacks": {"electron_barrier_ev": 3.015, "hole_barrier_ev": 5.987, "percent_with_a_gap": 100.0}, "partly_crystallised": false, "strongest_bragg_peak_of_the_cations": 0.238, "mean_atom_of_the_channel_faces": {"bonds_to_insulator_anions": 2.0, "bonds_to_insulator_cations": 0.0, "bonds_along_the_face": 0.0, "share_with_under_four_bonds": 0.062}, "largest_force_left_ev_angstrom": 0.013, "quench_ps": 13.8, "structure_from_learned_potential": {"lattice_angstrom": [[10.88, 0.0, 0.0], [0.0, 10.88, 0.0], [0.0, 0.0, 30.69]], "sites_fractional": [["Si", 0.0361, 0.9933, 0.4386], ["Si", 0.2233, 0.2123, 0.4442], ["Si", 0.9757, 0.4569, 0.4373], ["Si", 0.2553, 0.7418, 0.4448], ["Si", 0.4715, 0.9344, 0.464], ["Si", 0.7686, 0.2624, 0.4338], ["Si", 0.5475, 0.5309, 0.4452], ["Si", 0.7358, 0.7543, 0.4347], ["Si", 0.1237, 0.3553, 0.3964], ["Si", 0.3837, 0.1095, 0.4083], ["Si", 0.1404, 0.8613, 0.3942], ["Si", 0.3777, 0.6105, 0.4029], ["Si", 0.6288, 0.3807, 0.3958], ["Si", 0.8805, 0.108, 0.399], ["Si", 0.6046, 0.879, 0.3988], ["Si", 0.8815, 0.6258, 0.3997], ["Si", 0.9947, 0.2392, 0.3527], ["Si", 0.2605, 0.0017, 0.3555], ["Si", 0.0012, 0.748, 0.3536], ["Si", 0.2491, 0.4933, 0.3563], ["Si", 0.4962, 0.2456, 0.358], ["Si", 0.7429, 0.9973, 0.3553], ["Si", 0.4905, 0.7441, 0.3551], ["Si", 0.7539, 0.5057, 0.3532], ["Si", 0.125, 0.125, 0.3102], ["Si", 0.375, 0.375, 0.3102], ["Si", 0.125, 0.625, 0.3102], ["Si", 0.375, 0.875, 0.3102], ["Si", 0.625, 0.125, 0.3102], ["Si", 0.875, 0.375, 0.3102], ["Si", 0.625, 0.625, 0.3102], ["Si", 0.875, 0.875, 0.3102], ["Si", 0.0, 0.0, 0.2659], ["Si", 0.25, 0.25, 0.2659], ["Si", 0.0, 0.5, 0.2659], ["Si", 0.25, 0.75, 0.2659], ["Si", 0.5, 0.0, 0.2659], ["Si", 0.75, 0.25, 0.2659], ["Si", 0.5, 0.5, 0.2659], ["Si", 0.75, 0.75, 0.2659], ["Si", 0.125, 0.375, 0.2216], ["Si", 0.375, 0.125, 0.2216], ["Si", 0.125, 0.875, 0.2216], ["Si", 0.375, 0.625, 0.2216], ["Si", 0.625, 0.375, 0.2216], ["Si", 0.875, 0.125, 0.2216], ["Si", 0.625, 0.875, 0.2216], ["Si", 0.875, 0.625, 0.2216], ["Si", 0.0, 0.25, 0.1772], ["Si", 0.25, 0.0, 0.1772], ["Si", 0.0, 0.75, 0.1772], ["Si", 0.25, 0.5, 0.1772], ["Si", 0.5, 0.25, 0.1772], ["Si", 0.75, 0.0, 0.1772], ["Si", 0.5, 0.75, 0.1772], ["Si", 0.75, 0.5, 0.1772], ["Si", 0.125, 0.125, 0.1329], ["Si", 0.375, 0.375, 0.1329], ["Si", 0.125, 0.625, 0.1329], ["Si", 0.375, 0.875, 0.1329], ["Si", 0.625, 0.125, 0.1329], ["Si", 0.875, 0.375, 0.1329], ["Si", 0.625, 0.625, 0.1329], ["Si", 0.875, 0.875, 0.1329], ["Si", 0.9956, 0.0119, 0.0902], ["Si", 0.2482, 0.2524, 0.0863], ["Si", 0.0009, 0.5059, 0.0884], ["Si", 0.2494, 0.7494, 0.0886], ["Si", 0.4954, 0.0084, 0.0872], ["Si", 0.7465, 0.2512, 0.0886], ["Si", 0.4928, 0.5099, 0.0889], ["Si", 0.7446, 0.7528, 0.0907], ["Si", 0.1336, 0.3914, 0.0425], ["Si", 0.3743, 0.1346, 0.0387], ["Si", 0.1288, 0.8902, 0.0506], ["Si", 0.3749, 0.634, 0.0399], ["Si", 0.6179, 0.3829, 0.0481], ["Si", 0.8787, 0.1369, 0.0425], ["Si", 0.6216, 0.8759, 0.0466], ["Si", 0.8749, 0.6388, 0.0469], ["Si", 0.9788, 0.3016, 0.0021], ["Si", 0.2632, 0.9814, 0.9996], ["Si", 0.9842, 0.7916, 0.0087], ["Si", 0.2718, 0.495, 0.9927], ["Si", 0.4819, 0.2907, 0.9983], ["Si", 0.7694, 0.9783, 0.0064], ["Si", 0.4806, 0.7836, 0.9972], ["Si", 0.7592, 0.4963, 0.0082], ["O", 0.8967, 0.2362, 0.5734], ["B", 0.7221, 0.7062, 0.7242], ["O", 0.7529, 0.583, 0.5336], ["O", 0.7593, 0.9403, 0.7971], ["O", 0.332, 0.2077, 0.8263], ["O", 0.4745, 0.2197, 0.7243], ["O", 0.6661, 0.1019, 0.5437], ["Si", 0.3294, 0.108, 0.8656], ["O", 0.1941, 0.6778, 0.4882], ["O", 0.0104, 0.0888, 0.9114], ["O", 0.3971, 0.9302, 0.5977], ["O", 0.0174, 0.6632, 0.8988], ["O", 0.4602, 0.1205, 0.8907], ["O", 0.8723, 0.7488, 0.8376], ["O", 0.8434, 0.5251, 0.8797], ["O", 0.5646, 0.9969, 0.7459], ["Si", 0.888, 0.5173, 0.632], ["Si", 0.6334, 0.4916, 0.5379], ["O", 0.8778, 0.8841, 0.9892], ["B", 0.5659, 0.1043, 0.8675], ["O", 0.2387, 0.5009, 0.6314], ["Si", 0.4655, 0.7183, 0.7994], ["Si", 0.3112, 0.7804, 0.7165], ["O", 0.1739, 0.0235, 0.9591], ["O", 0.8942, 0.2259, 0.6574], ["O", 0.351, 0.7272, 0.8331], ["O", 0.9006, 0.0409, 0.5205], ["B", 0.3537, 0.2161, 0.5201], ["O", 0.2116, 0.5615, 0.9486], ["Si", 0.1111, 0.5785, 0.5147], ["O", 0.2748, 0.6513, 0.6946], ["O", 0.4202, 0.7451, 0.7504], ["O", 0.7136, 0.1508, 0.7108], ["O", 0.0851, 0.0755, 0.5788], ["Si", 0.3556, 0.3102, 0.7293], ["Si", 0.8807, 0.8989, 0.5052], ["O", 0.9689, 0.8708, 0.7689], ["O", 0.2736, 0.2675, 0.4905], ["Si", 0.6117, 0.9594, 0.7939], ["O", 0.3132, 0.1488, 0.5546], ["O", 0.8706, 0.4033, 0.9963], ["O", 0.0801, 0.7463, 0.9719], ["Si", 0.5088, 0.876, 0.5687], ["O", 0.5709, 0.2413, 0.9588], ["O", 0.3454, 0.885, 0.681], ["O", 0.545, 0.7319, 0.9523], ["Si", 0.111, 0.9031, 0.7779], ["O", 0.9081, 0.5349, 0.6837], ["O", 0.8128, 0.2074, 0.9464], ["Si", 0.8119, 0.2694, 0.6162], ["O", 0.4459, 0.6138, 0.6379], ["O", 0.2714, 0.0904, 0.6366], ["O", 0.3776, 0.3901, 0.98], ["O", 0.6406, 0.6477, 0.4508], ["Si", 0.3388, 0.5448, 0.6657], ["O", 0.4536, 0.3838, 0.8482], ["B", 0.918, 0.4494, 0.716], ["O", 0.5376, 0.4946, 0.4967], ["O", 0.5778, 0.5654, 0.8896], ["Si", 0.6442, 0.6409, 0.9287], ["O", 0.1369, 0.8457, 0.826], ["Si", 0.6235, 0.2226, 0.5183], ["Si", 0.8768, 0.6689, 0.8819], ["Si", 0.6769, 0.1516, 0.9403], ["O", 0.3711, 0.8829, 0.9841], ["O", 0.5347, 0.5869, 0.8067], ["O", 0.1229, 0.1048, 0.4576], ["Si", 0.5669, 0.109, 0.7105], ["O", 0.3704, 0.4236, 0.6952], ["O", 0.9697, 0.1623, 0.7314], ["Si", 0.9365, 0.2184, 0.9172], ["O", 0.7849, 0.7185, 0.7603], ["O", 0.5069, 0.0551, 0.6653], ["O", 0.8498, 0.8137, 0.5468], ["O", 0.1371, 0.0504, 0.7761], ["Si", 0.5639, 0.4857, 0.8448], ["O", 0.3678, 0.3714, 0.7776], ["Si", 0.1517, 0.4372, 0.597], ["O", 0.682, 0.2011, 0.4708], ["Si", 0.859, 0.6679, 0.5566], ["O", 0.8467, 0.0187, 0.6001], ["O", 0.4763, 0.2308, 0.5134], ["O", 0.6886, 0.5421, 0.9646], ["O", 0.7725, 0.8583, 0.4717], ["O", 0.895, 0.2884, 0.8733], ["O", 0.6729, 0.1255, 0.8885], ["B", 0.5033, 0.6224, 0.5985], ["O", 0.3214, 0.9627, 0.8544], ["B", 0.3845, 0.3207, 0.8177], ["O", 0.8518, 0.6449, 0.6085], ["O", 0.9955, 0.6411, 0.5384], ["B", 0.0075, 0.3885, 0.7813], ["O", 0.506, 0.9201, 0.5167], ["O", 0.676, 0.3482, 0.5397], ["O", 0.1863, 0.4984, 0.5501], ["Si", 0.3815, 0.9903, 0.6461], ["O", 0.2154, 0.1437, 0.8964], ["O", 0.7654, 0.7198, 0.9132], ["Si", 0.8476, 0.8215, 0.7926], ["O", 0.2274, 0.7737, 0.9029], ["O", 0.224, 0.2336, 0.7265], ["O", 0.0549, 0.4834, 0.4805], ["B", 0.134, 0.0844, 0.9229], ["Si", 0.1367, 0.682, 0.9294], ["O", 0.6883, 0.4027, 0.8364], ["O", 0.6601, 0.6927, 0.6916], ["Si", 0.8341, 0.4068, 0.8491], ["Si", 0.105, 0.1832, 0.7546], ["O", 0.6279, 0.9279, 0.5952], ["O", 0.0287, 0.287, 0.9516], ["O", 0.5591, 0.8292, 0.8109], ["O", 0.7838, 0.4143, 0.621], ["O", 0.1947, 0.8329, 0.743], ["Si", 0.2097, 0.1498, 0.5929], ["O", 0.0116, 0.4664, 0.6095], ["O", 0.0048, 0.8867, 0.4759], ["O", 0.9183, 0.4348, 0.8073], ["O", 0.0211, 0.447, 0.7415], ["O", 0.5564, 0.5189, 0.5817], ["Si", 0.8478, 0.2185, 0.7073], ["Si", 0.9408, 0.0935, 0.5682], ["O", 0.3513, 0.8468, 0.4616], ["O", 0.6796, 0.0229, 0.9664], ["O", 0.5653, 0.0693, 0.8251], ["O", 0.1724, 0.2913, 0.5994], ["O", 0.6873, 0.1846, 0.6188], ["O", 0.5099, 0.7277, 0.5731], ["Si", 0.2598, 0.827, 0.8547], ["Si", 0.7024, 0.0545, 0.5919], ["O", 0.0761, 0.288, 0.7918], ["O", 0.8284, 0.3611, 0.7227], ["O", 0.8668, 0.3631, 0.4535]]}, "structure_after_r2scan": {"lattice_angstrom": [[10.88, 0.0, 0.0], [0.0, 10.88, 0.0], [0.0, 0.0, 30.69]], "sites_fractional": [["Si", 0.036, 0.9917, 0.4377], ["Si", 0.2209, 0.2106, 0.4433], ["Si", 0.9782, 0.453, 0.4371], ["Si", 0.2543, 0.7401, 0.4439], ["Si", 0.4696, 0.9325, 0.4607], ["Si", 0.7706, 0.2622, 0.4333], ["Si", 0.5468, 0.5285, 0.4436], ["Si", 0.7353, 0.7489, 0.4334], ["Si", 0.1234, 0.353, 0.3954], ["Si", 0.3833, 0.1082, 0.409], ["Si", 0.1395, 0.8593, 0.3935], ["Si", 0.3768, 0.6081, 0.4028], ["Si", 0.6304, 0.3794, 0.3952], ["Si", 0.8798, 0.106, 0.3992], ["Si", 0.6052, 0.8749, 0.3979], ["Si", 0.884, 0.6232, 0.4004], ["Si", 0.9932, 0.2372, 0.3523], ["Si", 0.2602, 0.0004, 0.3554], ["Si", 0.9999, 0.7467, 0.3533], ["Si", 0.2479, 0.4926, 0.3556], ["Si", 0.4964, 0.2446, 0.3578], ["Si", 0.7421, 0.9965, 0.3551], ["Si", 0.4891, 0.7419, 0.3545], ["Si", 0.7549, 0.5059, 0.3531], ["Si", 0.125, 0.125, 0.3102], ["Si", 0.375, 0.375, 0.3102], ["Si", 0.125, 0.625, 0.3102], ["Si", 0.375, 0.875, 0.3102], ["Si", 0.625, 0.125, 0.3102], ["Si", 0.875, 0.375, 0.3102], ["Si", 0.625, 0.625, 0.3102], ["Si", 0.875, 0.875, 0.3102], ["Si", 0.0, 0.0, 0.2659], ["Si", 0.25, 0.25, 0.2659], ["Si", 0.0, 0.5, 0.2659], ["Si", 0.25, 0.75, 0.2659], ["Si", 0.5, 0.0, 0.2659], ["Si", 0.75, 0.25, 0.2659], ["Si", 0.5, 0.5, 0.2659], ["Si", 0.75, 0.75, 0.2659], ["Si", 0.125, 0.375, 0.2216], ["Si", 0.375, 0.125, 0.2216], ["Si", 0.125, 0.875, 0.2216], ["Si", 0.375, 0.625, 0.2216], ["Si", 0.625, 0.375, 0.2216], ["Si", 0.875, 0.125, 0.2216], ["Si", 0.625, 0.875, 0.2216], ["Si", 0.875, 0.625, 0.2216], ["Si", 0.0, 0.25, 0.1772], ["Si", 0.25, 0.0, 0.1772], ["Si", 0.0, 0.75, 0.1772], ["Si", 0.25, 0.5, 0.1772], ["Si", 0.5, 0.25, 0.1772], ["Si", 0.75, 0.0, 0.1772], ["Si", 0.5, 0.75, 0.1772], ["Si", 0.75, 0.5, 0.1772], ["Si", 0.125, 0.125, 0.1329], ["Si", 0.375, 0.375, 0.1329], ["Si", 0.125, 0.625, 0.1329], ["Si", 0.375, 0.875, 0.1329], ["Si", 0.625, 0.125, 0.1329], ["Si", 0.875, 0.375, 0.1329], ["Si", 0.625, 0.625, 0.1329], ["Si", 0.875, 0.875, 0.1329], ["Si", 0.9958, 0.0116, 0.0899], ["Si", 0.2481, 0.2525, 0.0865], ["Si", 0.0006, 0.5058, 0.0883], ["Si", 0.2492, 0.7495, 0.0885], ["Si", 0.4955, 0.0077, 0.0872], ["Si", 0.7463, 0.251, 0.0884], ["Si", 0.493, 0.5093, 0.0886], ["Si", 0.7448, 0.7524, 0.0906], ["Si", 0.1323, 0.39, 0.0422], ["Si", 0.3736, 0.1341, 0.0386], ["Si", 0.128, 0.8887, 0.0501], ["Si", 0.3739, 0.6334, 0.0395], ["Si", 0.6179, 0.3825, 0.0475], ["Si", 0.8774, 0.1361, 0.042], ["Si", 0.6203, 0.8748, 0.0464], ["Si", 0.8746, 0.638, 0.0464], ["Si", 0.9768, 0.3012, 0.0018], ["Si", 0.263, 0.9804, 0.9997], ["Si", 0.9828, 0.7909, 0.0081], ["Si", 0.2701, 0.4934, 0.9928], ["Si", 0.4807, 0.2902, 0.9982], ["Si", 0.7681, 0.9771, 0.0063], ["Si", 0.4793, 0.783, 0.9968], ["Si", 0.759, 0.4961, 0.0076], ["O", 0.8881, 0.2319, 0.5715], ["B", 0.7226, 0.7026, 0.7182], ["O", 0.7463, 0.5785, 0.5327], ["O", 0.759, 0.9321, 0.7939], ["O", 0.3299, 0.2034, 0.8253], ["O", 0.4653, 0.2113, 0.7226], ["O", 0.6621, 0.0964, 0.5415], ["Si", 0.3274, 0.1041, 0.8649], ["O", 0.1927, 0.676, 0.4875], ["O", 0.0102, 0.0873, 0.9106], ["O", 0.3942, 0.9253, 0.5956], ["O", 0.0148, 0.661, 0.8969], ["O", 0.4595, 0.1144, 0.8889], ["O", 0.8661, 0.7361, 0.834], ["O", 0.8425, 0.5196, 0.8791], ["O", 0.5608, 0.9918, 0.7452], ["Si", 0.8822, 0.5085, 0.629], ["Si", 0.6272, 0.4865, 0.5364], ["O", 0.8757, 0.8827, 0.9884], ["B", 0.567, 0.1009, 0.8666], ["O", 0.2128, 0.5036, 0.6349], ["Si", 0.4647, 0.7173, 0.7987], ["Si", 0.3135, 0.7766, 0.7163], ["O", 0.1722, 0.0214, 0.9591], ["O", 0.8858, 0.2207, 0.6553], ["O", 0.3456, 0.7257, 0.8302], ["O", 0.8972, 0.0369, 0.5191], ["B", 0.3503, 0.2117, 0.5185], ["O", 0.207, 0.5587, 0.9485], ["Si", 0.1113, 0.5744, 0.5133], ["O", 0.2759, 0.6449, 0.697], ["O", 0.4274, 0.7453, 0.7488], ["O", 0.7058, 0.1472, 0.7093], ["O", 0.0805, 0.0773, 0.5779], ["Si", 0.3472, 0.3026, 0.7277], ["Si", 0.8797, 0.8945, 0.5037], ["O", 0.9683, 0.8555, 0.766], ["O", 0.2692, 0.2661, 0.49], ["Si", 0.6115, 0.9556, 0.793], ["O", 0.31, 0.1431, 0.5528], ["O", 0.8698, 0.4037, 0.9939], ["O", 0.0748, 0.747, 0.9697], ["Si", 0.5043, 0.8699, 0.5658], ["O", 0.5681, 0.2398, 0.958], ["O", 0.341, 0.8774, 0.6787], ["O", 0.5432, 0.7322, 0.9514], ["Si", 0.1074, 0.8957, 0.7772], ["O", 0.9093, 0.5254, 0.6804], ["O", 0.8112, 0.2047, 0.9461], ["Si", 0.8027, 0.2637, 0.614], ["O", 0.4297, 0.604, 0.6346], ["O", 0.2683, 0.0846, 0.6349], ["O", 0.3764, 0.3892, 0.9791], ["O", 0.6391, 0.6453, 0.4512], ["Si", 0.3266, 0.5386, 0.6651], ["O", 0.4484, 0.3822, 0.8462], ["B", 0.9145, 0.4427, 0.7136], ["O", 0.5326, 0.4894, 0.495], ["O", 0.573, 0.5626, 0.8894], ["Si", 0.6411, 0.6397, 0.9281], ["O", 0.1305, 0.8422, 0.8259], ["Si", 0.6196, 0.2181, 0.5164], ["Si", 0.8738, 0.6639, 0.8802], ["Si", 0.675, 0.1496, 0.9405], ["O", 0.3702, 0.8824, 0.9829], ["O", 0.5325, 0.5854, 0.8063], ["O", 0.1208, 0.1032, 0.4574], ["Si", 0.5604, 0.1025, 0.7093], ["O", 0.3604, 0.4136, 0.6924], ["O", 0.9621, 0.1565, 0.729], ["Si", 0.935, 0.2156, 0.9171], ["O", 0.7769, 0.713, 0.756], ["O", 0.5026, 0.0469, 0.6641], ["O", 0.8502, 0.8087, 0.5454], ["O", 0.1262, 0.0438, 0.775], ["Si", 0.5595, 0.4836, 0.8445], ["O", 0.3617, 0.3653, 0.7757], ["Si", 0.1448, 0.4347, 0.5964], ["O", 0.6814, 0.2001, 0.4695], ["Si", 0.8556, 0.6622, 0.5542], ["O", 0.8427, 0.0139, 0.5984], ["O", 0.4727, 0.2237, 0.5111], ["O", 0.688, 0.542, 0.9639], ["O", 0.7722, 0.8528, 0.4705], ["O", 0.8918, 0.2841, 0.8729], ["O", 0.6718, 0.1242, 0.8884], ["B", 0.4922, 0.6157, 0.5961], ["O", 0.3168, 0.9594, 0.8529], ["B", 0.3805, 0.3168, 0.8161], ["O", 0.8516, 0.6383, 0.6063], ["O", 0.9887, 0.6319, 0.5341], ["B", 0.9984, 0.3813, 0.78], ["O", 0.5045, 0.9148, 0.5142], ["O", 0.6697, 0.3432, 0.5391], ["O", 0.1857, 0.5018, 0.5512], ["Si", 0.3776, 0.9834, 0.644], ["O", 0.2161, 0.1406, 0.8965], ["O", 0.7615, 0.7167, 0.9105], ["Si", 0.8442, 0.8109, 0.7894], ["O", 0.2256, 0.7679, 0.9015], ["O", 0.2154, 0.2264, 0.7256], ["O", 0.0645, 0.4739, 0.4793], ["B", 0.1332, 0.0826, 0.9229], ["Si", 0.1328, 0.6787, 0.9286], ["O", 0.6832, 0.3993, 0.8365], ["O", 0.6687, 0.69, 0.6837], ["Si", 0.8294, 0.4014, 0.8488], ["Si", 0.0958, 0.1763, 0.7533], ["O", 0.6245, 0.9199, 0.5924], ["O", 0.0275, 0.2851, 0.9511], ["O", 0.5568, 0.8281, 0.8117], ["O", 0.7738, 0.4085, 0.6197], ["O", 0.2003, 0.831, 0.744], ["Si", 0.208, 0.1475, 0.5914], ["O", 0.0002, 0.4508, 0.6046], ["O", 0.0049, 0.8848, 0.475], ["O", 0.9091, 0.4279, 0.8057], ["O", 0.0147, 0.4405, 0.7404], ["O", 0.5487, 0.5136, 0.58], ["Si", 0.8403, 0.2137, 0.7052], ["Si", 0.9361, 0.0905, 0.5667], ["O", 0.3469, 0.8473, 0.461], ["O", 0.6776, 0.0203, 0.966], ["O", 0.5708, 0.0677, 0.824], ["O", 0.1783, 0.2909, 0.5987], ["O", 0.6799, 0.1764, 0.6168], ["O", 0.5003, 0.7218, 0.5714], ["Si", 0.2554, 0.8235, 0.8537], ["Si", 0.698, 0.0472, 0.5894], ["O", 0.0658, 0.28, 0.7906], ["O", 0.8228, 0.3564, 0.7204], ["O", 0.8676, 0.3622, 0.4543]]}, "definitions": "The barrier for holes is the channel's valence edge less the insulator's, and that for electrons is the insulator's conduction edge less the channel's. By our own rule, the glass's valence edge passes over one filled level for every 20 anions, which in oxides usually puts it 0.2 to 0.7 eV under the highest, and with nitrogen can put it further. Its conduction edge passes over up to as many empty levels that are spread over fewer than ten atoms.", "run_times": ["r²SCAN and HSE06 on the channel's crystal in our DFT code (8 atoms): 26 s on 16 vCPUs (Intel Xeon).", "melt, quench and vibrations of the glass with PET-MAD, 6 runs (116 atoms): 1,017 to 2,958 s each on 4 vCPUs (AMD EPYC, Intel Xeon).", "r²SCAN relaxation of the glass in our DFT code, 6 runs (116 atoms): 87 to 425 s each on 16 vCPUs (AMD EPYC, Intel Xeon).", "levels of the glass in our DFT code, once with HSE06 and twice with dielectric-dependent PBE0, 6 runs (116 atoms): 215 to 599 s each on 16 vCPUs (AMD EPYC, Intel Xeon).", "melt and quench of the insulator on the channel with PET-MAD, 10 runs (220 atoms): 550 to 1,357 s each on 16 vCPUs (AMD EPYC, Intel Xeon).", "r²SCAN relaxation of the stack in our DFT code, 10 runs (220 atoms): 122 to 231 s each on 16 vCPUs (Intel Xeon)."]}